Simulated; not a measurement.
{"formula": "CuZnGa", "space_group": "F-43m", "property": "optical response and colour of a metal", "method": {"name": "r²SCAN", "program": "dft", "known_error": "In our tests on 21 metals, its reflectance near 633 nm missed the measured one by 4 percentage points in the median, but by 19 to 28 in copper, TiN and AuAl₂, and in an earlier test by 38 in VN."}, "notes": ["The spectrum is that of independent particles, without local fields or spin–orbit coupling. The free electrons' damping isn't calculated, but taken as 0.1 eV. The transitions between bands are smeared by 0.1 eV, and their lifetimes, which would smooth peaks and dips, are left out.", "A reflectance is a flat surface's at normal incidence, and the colour is that of its mirror reflection in daylight. They and ε are means over polarisations. The film is free-standing and has that mean ε, and the sunlight is AM1.5G. The sphere is far smaller than the wavelength, and a value for a range is a mean over photon energy. The dip is the lowest clear local minimum from 390 to 750 nm, and its place is only rough.", "r²SCAN puts the filled d bands of Cu too high, so any transitions from them begin too low, in a true metal by some tenths of an eV.", "The lowest plasmon is taken as the first energy at which ε₁ rises through zero with an ε₂ under 2, or under 5 if that zero is sharp. The strongest peak of energy loss can lie far higher. Over 8 eV ε₁ often grazes zero, so the plasmon can be many eV wide, and another zero could have counted. Its energy hasn't been tested against measurement."], "values": {"unscreened_plasma_energy_of_free_electrons_eV": 9.52, "lowest_plasmon_eV": 13.29, "interband_onset_eV": null, "reflectance_percent": {"450 nm": 60, "550 nm": 69, "633 nm": 83, "650 nm": 84}, "permittivity_at_633_nm": {"ε1": -18, "ε2": 8.6}, "dip_in_reflectance": {"wavelength_nm": 460, "reflectance_percent": 58}, "interband_ε2": {"0.5 eV": 43, "0.75 eV": 33, "1 eV": 31, "1.25 eV": 12, "1.5 eV": 7.3, "2 eV": 7.6, "3 eV": 13, "5 eV": 3.5}, "plasmonic_quality_−ε1/ε2_at_633_nm": 2.1, "colour_CIELAB": {"L*": 87, "a*": 6, "b*": 8, "C*": 10}, "sunlight_absorbed_by_an_opaque_piece_percent": 17, "daylight_through_a_10_nm_film_percent": 31, "absorption_of_a_small_sphere_in_water_um2_per_um3": {"400 to 700 nm": 14, "700 to 1350 nm": 1.1}, "mean_interband_ε2_from_800_to_2500_nm": 25}, "structure": {"cell": {"a": 5.708}, "sites": [["Cu", "4a", 0, 0, 0], ["Zn", "4c", 0.25, 0.25, 0.25], ["Ga", "4d", 0.75, 0.75, 0.75]], "relaxed_in": "r²SCAN", "starting_structure": "a calculated one from the Alexandria database"}, "ground_state": {"method": "r²SCAN", "program": "dft", "energy_above_hull_meV_per_atom": 77, "magnetic_order": "none"}, "notes_on_the_results": {"notes": ["With the transitions between bands, the lowest plasmon lies at 13.29 eV, where the mean ε₁ rises through zero and ε₂, with the free electrons' part, is 0.84.", "Up to 8 eV, the mean ε₂ of the transitions between bands has local peaks of 43 at 0.5 eV, 19 at 2.8 eV and 4.3 at 5.4 eV. It is already over 1 at 0.3 eV, the lowest energy that is looked at, so no onset is given. A clear window, in which it stays under 1 just above the plasmon, is looked for only where the plasmon lies under 5 eV.", "Between 0.5 and 5 eV, a small sphere of it in water absorbs with its most prominent peak at 2.59 eV, where its cross-section for each volume is 21 μm² per μm³ and ε is −6.7 + 13i. By 5 eV that cross-section has risen further, to 152. The sphere's plasmon needs ε₁ near −3.5 and a small ε₂."]}, "run_times": {"this_property": ["r²SCAN single point with independent-particle optics (3 atoms, 11×11×11 k-mesh, 38 bands, k·p interpolation between the k-points): 21 s on 4 vCPUs (Intel Xeon)."]}}